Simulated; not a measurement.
{"formula": "La2Ag2Al", "space_group": "C2/m", "property": "relaxed structure and formation energy", "method": {"name": "r²SCAN", "program": "dft", "known_error": "On alloys and other crystals with few anions or none in our tests, it missed measured formation enthalpies by 0.05 eV per atom and volumes by 1.5% on average. Its competing phases and elements may have used any of our builds. Put on one zero, their energies agreed within 0.13 meV per atom in nine of ten, but about one magnetic run in fifty ended in another state."}, "notes": ["A learned potential took the relaxation's first steps, and DFT finished it. No distortion of lower symmetry was looked for, except any that an order of spins or orbitals brings, so the crystal may be unstable against one.", "In our tests the cohesive energies of 22 transition metals missed by 0.4 eV per atom on average, and a compound carries its elements' errors in proportion.", "The states at the Fermi level are averaged over about 0.1 eV.", "A label such as La1 counts that element's sites, in the structure's order.", "The formation energy is relative to double hcp La, fcc Ag and fcc Al.", "Our list of phases has no other structure of this formula, so none was compared."], "structure": {"cell": {"a": 11.242, "b": 4.62, "c": 11.384, "beta": 117.59}, "sites": [["La", "4i", 0.0156, 0, 0.3411], ["La", "4i", 0.1981, 0, 0.1122], ["Ag", "4i", 0.3523, 0, 0.4377], ["Ag", "4i", 0.4934, 0, 0.121], ["Al", "4i", 0.2731, 0, 0.6479]], "relaxed_in": "r²SCAN", "before_relaxation": {"source": "a calculated one from the Alexandria database", "space_group": "C2/m", "cell": {"a": 11.232, "b": 4.639, "c": 11.363, "beta": 117.24}, "sites": [["La", "4i", 0.0147, 0, 0.3404], ["La", "4i", 0.1973, 0, 0.1118], ["Ag", "4i", 0.3521, 0, 0.4378], ["Ag", "4i", 0.4912, 0, 0.1209], ["Al", "4i", 0.2739, 0, 0.6491]]}}, "values": {"formation_energy_eV_per_atom": -0.318, "energy_above_hull_meV_per_atom": 52, "cohesive_energy_eV_per_atom": 3.76, "band_gap_eV": 0.0, "states_at_fermi_level_per_eV_per_atom": 0.91, "unenhanced_sommerfeld_coefficient_mJ_per_K2_per_mol_of_atoms": 2.14, "density_g_per_cm3": 6.6, "volume_Å3_per_atom": 26.2, "magnetic_order": "antiferromagnetic", "kind_of_order_is_decided_in_this_method": true, "net_moment_μB_per_formula_unit": 0.0, "dimensions_of_bonding": 3, "is_polar": false, "nearest_neighbours_Å": {"Ag–Al": 2.65, "La–Ag": 3.23}, "neighbours": {"La1": "7 Ag at 3.23 to 3.43 Å, 4 Al (2 at 3.27, 1 at 3.31 and 1 at 3.35 Å) and 4 La (1 at 3.79, 1 at 4.00 and 2 at 4.03 Å)", "La2": "6 Ag at 3.27 to 3.42 Å, 2 Al at 3.48 Å and 6 La (1 at 3.98, 3 at 4.00 and 2 at 4.03 Å)", "Ag1": "3 Al (2 at 2.65 and 1 at 2.91 Å), 1 Ag at 2.95 Å and 6 La at 3.23 to 3.43 Å", "Ag2": "1 Al at 2.72 Å, 1 Ag at 2.83 Å (Al–Ag–Ag 119°) and 7 La at 3.27 to 3.42 Å", "Al": "4 Ag (2 at 2.65, 1 at 2.72 and 1 at 2.91 Å) and 6 La at 3.27 to 3.48 Å"}, "shortest_distances_of_other_pairs_Å": {"Al–Al": 3.91}, "lowest_mixture_of_other_formulas": [{"formula": "LaAgAl", "space_group": "Imm2", "share_of_atoms": 0.6, "formation_energy_eV_per_atom": -0.439, "structure_is_by_analogy": true}, {"formula": "LaAg", "space_group": "Pnma", "share_of_atoms": 0.4, "formation_energy_eV_per_atom": -0.268, "structure_is_by_analogy": true}], "energy_above_that_mixture_meV_per_atom": 52}, "notes_on_the_results": {"notes": ["The hull is built from a list of measured and predicted phases of these elements, in the same method. Most of those were relaxed by a learned potential and then loosely by DFT, which in a few left the potential's cell as it was. Unlike the crystal, the competing phases and elements weren't searched for opposed orders of spins that no one atom holds, which could lower some of them.", "Each spin is spread over several atoms or lies between them. The spin density's absolute value adds up to 0.41 μB per formula unit, and the moments within atomic spheres, without their signs, to 0.04. The state that counts as parallel spins has a net moment of 0.34 μB per formula unit. DFT often gives a metal weak moments that the real one lacks, so this one's may not be real.", "Another opposed order of its spins, which wasn't relaxed, may lie as low, and would have somewhat different moments and bands."]}, "run_times": {"relaxation_and_ground_state": ["The learned potential PET-MAD, first guess at the structure, which DFT may not use (10 atoms): 10 s on 4 vCPUs (AMD EPYC).", "r²SCAN single point, 2 runs (10 atoms): 24 s (128 k-points, light settings) and 62 s (40 k-points, spin-polarised) on 4 vCPUs (Intel Xeon).", "r²SCAN single point, 13 runs: from 21 s (10 atoms, 450 k-points) to 3.5 min (20 atoms, 72 k-points, spin-polarised, light settings) on 16 vCPUs (Intel Xeon), summing to 13 min.", "r²SCAN relaxation, 3 runs (10 atoms, 5 steps): from 17 s (192 k-points) to 79 s (192 k-points, spin-polarised) on 16 vCPUs (Intel Xeon), summing to 2.1 min.", "r²SCAN single point, 17 runs (spin-polarised, light settings): from 80 s (10 atoms, 72 k-points) to 4.2 min (20 atoms, 50 k-points) on 4 vCPUs (Intel Xeon), summing to 38 min.", "r²SCAN single point, 6 runs (20 atoms, 240 k-points, spin-polarised): 2.4 to 13 min each on 16 vCPUs (Intel Xeon), summing to 38 min.", "r²SCAN single point with band energies (20 atoms, 240 k-points, bands at 250 k-points, spin-polarised): 18 min on 16 vCPUs (Intel Xeon).", "Together these used 22 vCPU-hours."]}}